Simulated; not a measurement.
{"formula": "Hg3SeS2", "space_group": "Cc", "property": "surface energy and work function", "of": {"face": "(1 1 0)", "terminations": ["S, with Hg at 0.20 Å and Se at 1.02 Å beneath it as cut", "Hg, with S at 0.19 Å and Hg at 0.90 Å beneath it as cut"]}, "method": {"name": "r²SCAN+rVV10 on a slab", "program": "dft", "known_error": "In our r²SCAN tests, work functions were 0.2 eV too low on average and up to 0.7 (37 faces of 16 crystals), and five elements' mean surface energies within 21% of measurement; compounds' are untested."}, "notes": ["The surface stress is rough: in our test on one face of a metal, it went from 0.8 to 1.9 N/m with the mesh and the thickness.", "The cut breaks 7.6 Hg–S (2.55 to 2.56 Å) and 1.9 Hg–Se (2.66 Å) bonds per nm², for the two new faces together.", "The slab's two sides differ, so its energy and stress are their means, and any pair of numbers is in the order of the terminations.", "The slab is bare and stoichiometric. A learned potential (PET-OMat) chose its cut and starting positions, from which r²SCAN+rVV10 relaxed it, with its middle held. A reconstruction may have been missed, and no other thickness was tried.", "The values leave out spin–orbit coupling."], "caution": "Some of these results are doubtful; see the notes after them.", "values": {"mean_surface_energy_J_per_m2": 0.42, "work_function_eV": null, "mean_tensile_surface_stress_averaged_over_directions_N_per_m": 0.0, "outer_atoms_move_out_from_slab_middle_A": [{"S": 0.09}, {"Hg": -1.1}]}, "structure": {"cell": {"a": 7.319, "b": 12.686, "c": 7.314, "beta": 109.46}, "sites": [["Hg", "4a", 0, 0.0821, 0], ["Hg", "4a", 0.0131, 0.2441, 0.5035], ["Hg", "4a", 0.0138, 0.4093, 0.0145], ["Se", "4a", 0.3844, 0.0843, 0.1299], ["S", "4a", 0.3835, 0.2535, 0.632], ["S", "4a", 0.3836, 0.4171, 0.1302]], "relaxed_in": "r²SCAN+rVV10", "starting_structure": "a calculated one from the Alexandria database", "slab": {"atoms": 24, "thickness_A": 12.1, "surface_cell": {"a": 7.31, "b": 7.32, "gamma": 80.4}}}, "ground_state": {"method": "r²SCAN+rVV10", "program": "dft", "energy_above_hull_meV_per_atom": 38, "magnetic_order": "none"}, "notes_on_the_results": {"notes": ["The crystal has next to no gap, but the slab has one of 0.54 eV, and its Fermi level is taken at the middle of that. So its levels are unreliable, and aren't given as values.", "Relaxing moves Hg atoms by up to 1.4 Å, so the values are of a face that has rearranged, and may no longer end as it was cut.", "Another cut of this face gives 0.43 J/m², as the mean of its two sides.", "The remaining notes are on the crystal's structure and ground state.", "The ground state's bands, in r²SCAN+rVV10, touch or overlap only slightly, and that functional can close a real gap."]}, "run_times": {"this_property": ["The learned potential PET-OMat, first guess at the structure, which DFT may not use (12 atoms): 17 s on 4 vCPUs (Intel Xeon).", "The learned potential PET-OMat, screening and relaxations of candidate slabs, 3 runs (at most 112 atoms): from 76 s (1 face) to 4.1 min (15 faces) on 16 vCPUs (AMD EPYC), summing to 7.9 min.", "r²SCAN+rVV10 relaxation in a fixed cell (24 atoms, 25 k-points, cell with vacuum, 7 steps): 6 s on one H100 GPU.", "r²SCAN+rVV10 single point, 2 runs: 5 s (24 atoms, 64 k-points, cell with vacuum) and 6 s (12 atoms, 704 k-points) on one H100 GPU.", "r²SCAN+rVV10 relaxation in a fixed cell, 4 runs (cell with vacuum): from 57 s (24 atoms, 25 k-points, 6 steps) to 3.5 min (48 atoms, 15 k-points, 15 steps) on 16 vCPUs (AMD EPYC), summing to 8.6 min.", "r²SCAN+rVV10 single point, 7 runs: from 50 s (24 atoms, 64 k-points, cell with vacuum) to 2.8 min (48 atoms, 40 k-points, cell with vacuum) on 16 vCPUs, summing to 12 min.", "r²SCAN+rVV10 single point with band energies, 2 runs (24 atoms, 64 k-points, bands at 20 k-points, cell with vacuum): 64 s to 2.4 min each on 16 vCPUs.", "Together these used 8.6 vCPU-hours and 17 s of an H100.", "These runs were for 5 cuts of its faces together."]}}